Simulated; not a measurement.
{"formula": "Ba2Nb2O7", "space_group": "Cmc2_1", "property": "point defect", "of": {"defect": "K on Ba's site", "site": ["Ba", "4a", 0, 0.0514, 0]}, "method": {"name": "DD-RSH-CAM supercell at one k-point, with the atoms held where r²SCAN left them after a search in PBEsol, and corrected for its size", "program": "VASP 6.6.1, with our DFT code for the band gap and the permittivities, and pydefect 0.10.1 for the correction", "known_error": "Four deep acceptors' levels were 0.4 to 1.2 eV deeper than measured."}, "notes": ["Charges from +1 to −1 were calculated, in a supercell of 88 atoms whose images lie 10.0 Å apart. There, at one mean-value k-point, away from Γ, VASP relaxed eleven defect structures with PBEsol, and then, with r²SCAN, the best at each charge that the defect held. A relaxation stops, often at its first step in the second functional, once it is predicted to gain under 4 meV more in the first or 8 meV in the second, and that gain is counted. One that runs out of steps may have up to 50 meV left. The size correction (after Kumagai and Oba) uses a static permittivity of 25 to 195 by axis. Of two sites it is on the one that is lowest at a charge of −1, by 0.20 eV in PBEsol. Its other charges were started only there, and on another site its levels may differ.", "VASP then ran DD-RSH-CAM on three of the defect's structures and on the perfect cell, with the atoms held. Those are the states that were stable in r²SCAN or might become so, and the hybrid hasn't tested any other charge. The valence-band top is the perfect cell's highest level, moved by r²SCAN's step from its k-point to the true top, and the gap of 5.4 eV is DD-RSH-CAM's by our DFT code. DD-RSH-CAM's share of exact exchange falls from 100% at short range to 23% at long range, which is the inverse of the crystal's electronic permittivity, and is half way between at 0.3 Å. Where a band edge is made of d levels whose shell isn't full, DD-RSH-CAM's gap can be far too wide: by 1 to 3 eV in the monoxides from MnO to NiO (Liu et al., 2020, J. Phys.: Condens. Matter 32, 015502). In our tests it is 0.7 eV too wide in TiO₂, whose shell is empty, and in LiCoO₂, whose cobalt has no moment, it is 6.5 eV where HSE06 gives 4.2.", "This K has no valence electron left to give once the defect's charge is −1, so at +1 the further holes are on the host's atoms. Only the nearest neighbours are listed, so longer bonds may be left out.", "The remaining notes are on the crystal's structure and ground state.", "In a wide-gap oxide of Ti, V, Nb, Ta, Mo or W, the gap in r²SCAN is typically 0 to 15% below the measured edge of absorption, by our tests."], "caution": "Some of these results are doubtful; see the notes after them.", "values": {"host_band_gap_eV": 5.45, "stable_charges": null, "transition_levels": [{"charges": "+1/0", "above_valence_band_eV": null, "below_conduction_band_eV": null}, {"charges": "0/-1", "above_valence_band_eV": null, "below_conduction_band_eV": null}]}, "structure": {"cell": {"a": 4.018, "b": 27.277, "c": 6.019}, "sites": [["Ba", "4a", 0, 0.0514, 0], ["Ba", "4a", 0, 0.2008, 0.4276], ["Nb", "4a", 0, 0.3364, 0.451], ["Nb", "4a", 0, 0.4389, 0.9934], ["O", "4a", 0, 0.0531, 0.5242], ["O", "4a", 0, 0.1527, 0.9833], ["O", "4a", 0, 0.2873, 0.6632], ["O", "4a", 0, 0.2968, 0.2116], ["O", "4a", 0, 0.3906, 0.7828], ["O", "4a", 0, 0.403, 0.2788], ["O", "4a", 0, 0.4941, 0.7899]], "relaxed_in": "r²SCAN", "starting_structure": "a guess, made by putting other elements into another crystal's structure, and relaxing or resizing it with learned potentials"}, "ground_state": {"method": "r²SCAN", "program": "our DFT code", "energy_above_hull_meV_per_atom": 10, "magnetic_order": "none"}, "notes_on_the_results": {"notes": ["The study in r²SCAN has these doubts. A hole traps itself beside it by 0.82 eV, and in the perfect crystal by 0.69 eV, so the defect hardly binds it, and the energy and levels at a charge of 0 aren't counted. The hybrid ran only on its structures, so a level beside a charge of 0 isn't settled here either.", "As the Fermi level rises through the gap, the defect's charge seems to go from +1 to 0, then −1. (+1/0) isn't settled, and came out 1.39 eV above the valence-band top and 4.05 eV below the conduction-band bottom. (0/−1) isn't settled, and came out 1.72 eV above the valence-band top and 3.73 eV below the conduction-band bottom.", "Counting from the valence-band top, the study from r²SCAN's energies, in HSE06's gap of 4.3 eV, has (+1/0) unsettled at 0.36 eV; (0/−1) at 0.82 eV. That puts (0/−1) 3.44 eV below HSE06's conduction-band bottom. That study's energy at a charge of 0 isn't plain r²SCAN's, whose self-interaction tends to spread a carrier. The trapped hole's energy is taken from its orbital, as calculated in the same structure without that carrier. Not all of that study's levels are settled.", "At a charge of −1, it has 12 O at 2.74 to 3.17 Å, where Ba had 12 O at 2.71 to 3.16 Å. At a charge of 0, with one unpaired electron and 65% of the atoms' spin on one O, it has 12 O at 2.70 to 3.14 Å, where Ba had 12 O at 2.71 to 3.16 Å. At a charge of +1, it has 12 O at 2.67 to 3.20 Å, where Ba had 12 O at 2.71 to 3.16 Å, and one O atom has moved 1.2 Å off its site, and two O have formed a bond of 1.51 Å.", "At a charge of +1, DD-RSH-CAM leaves a force of 1.5 eV/Å, net of any in the perfect cell, on an atom, so that state might gain up to some tenths of an eV by relaxing. With self-interaction taken out, the study in r²SCAN traps a hole 0.82 eV from the valence-band top, at a charge of 0. Methods can differ by half an eV or more on such a carrier, even on one structure."]}, "run_times": {"this_property": ["Our DFT code, r²SCAN DFPT permittivity and Born charges with their ground state (22 atoms, 40 k-points, further k-points of its own for the field's response): 29 s on 16 vCPUs (AMD EPYC).", "Our DFT code, RPA@r²SCAN dielectric matrix at one q-point with its ground state (22 atoms, 6 k-points, 1,376 empty bands, 150 eV screening cutoff): 2.4 min on 16 vCPUs (AMD EPYC).", "Our DFT code, DD-RSH-CAM single point (22 atoms, 36 k-points): 2.1 min on 16 vCPUs (AMD EPYC).", "Our DFT code, r²SCAN single point (22 atoms, 40 k-points): 19 s on 4 vCPUs (AMD EPYC).", "Our DFT code, HSE06 single point (22 atoms, 36 k-points): 82 s on 16 vCPUs (AMD EPYC).", "Our DFT code, r²SCAN single point with band energies (22 atoms, 100 k-points, bands at 4 k-points): 35 s on 4 vCPUs (AMD EPYC).", "Our DFT code, r²SCAN DFPT Γ-point phonons, permittivity and Born charges with their ground state (22 atoms, 40 k-points, further k-points of its own for the field's response): 1.8 min on 16 vCPUs (AMD EPYC).", "Our DFT code, r²SCAN DFPT Γ-point phonons with their ground state (22 atoms, 120 k-points): 3.3 min on 16 vCPUs (AMD EPYC).", "pydefect, finite-size charge corrections, 21 runs: 2 to 4 s each on 4 vCPUs, summing to 63 s.", "Its runs, timed or not, include those on the perfect crystal, and the semilocal search for the defect's structures."]}}